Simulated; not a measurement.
{"formula": "RbAuI3", "space_group": "C2/m", "property": "relaxed structure and ground state", "method": {"name": "r²SCAN", "program": "VASP 6.6.1", "in_general": "The crystal is relaxed with density functional theory in VASP, a plane-wave PAW code, using r²SCAN, a meta-GGA functional, with spin. DFT starts from a learned potential's guess (PET-MAD or PET-OMat) where that lies near the starting structure, and from the starting structure too where the guess goes far. A few collinear magnetic orders are tried wherever a moment survives, and the relaxation keeps the starting symmetry unless such an order lowers it. All this is at 0 K, for perfectly ordered crystals, without zero-point energy, spin–orbit coupling, a Hubbard U or long-range dispersion forces. VASP gives the energies, forces and stresses, and our own optimiser moves the atoms and the cell, with the stress corrected for the finite cutoff.", "caveats": ["Spin–orbit coupling, which is left out, may narrow this gap. In our tests on 207 iodides, pooled over methods from PBE and r²SCAN to hybrids and G₀W₀, it took 0.2 eV off the gap in the median, and up to 0.5."]}, "values": {"volume_Å3_per_atom": 42.29, "density_g_per_cm3": 5.21, "formation_energy_eV_per_atom": -0.788, "cohesive_energy_eV_per_atom": 2.36, "band_gap_eV": 0.87, "least_direct_gap_eV": 0.96, "magnetic_order": "none"}, "structure": {"cell": {"a": 13.487, "b": 7.99, "c": 8.88, "beta": 117.89}, "sites": [["Rb", "4i", 0.2222, 0, 0.7232], ["Au", "2a", 0, 0, 0], ["Au", "2d", 0, 0.5, 0.5], ["I", "4i", 0.2173, 0, 0.1398], ["I", "8j", 0.0403, 0.2645, 0.3212]], "relaxed_in": "r²SCAN", "starting_structure": "a measured one from the Crystallography Open Database", "before_relaxation": {"space_group": "C2/m", "cell": {"a": 13.594, "b": 7.932, "c": 8.725, "beta": 119.74}, "sites": [["Rb", "4i", 0.2328, 0, 0.7357], ["Au", "2a", 0, 0, 0], ["Au", "2d", 0, 0.5, 0.5], ["I", "4i", 0.2172, 0, 0.1493], ["I", "8j", 0.0357, 0.2656, 0.3177]]}}, "measured": ["Measured at 295 K: a = 13.594 Å, b = 7.932 Å, c = 8.725 Å and β = 119.74° (Matsushita et al., Acta Crystallographica E, 2005; COD 2206809). The relaxed volume is 3.5% larger. In the measured cell, the relaxed fractional coordinates put every atom within 0.14 Å of its measured place."], "notes_on_the_results": {"notes": ["Relaxed RbAuI₃: space group C2/m, 10 atoms in the primitive cell, 42.29 Å³ per atom, 5.21 g/cm³", "Neighbours: Rb has 9 I at 3.73 to 4.14 Å. Au1 has 6 I (2 at 2.59 and 4 at 3.38 Å, the nearest two 180° apart). Au2 has 4 I at 2.68 Å [AuI₄ square]. I1 has 1 Au at 2.59 Å and 3 Rb (1 at 3.73 and 2 at 4.14 Å). I2 has 2 Au at 2.68 and 3.38 Å (160° apart) and 3 Rb (1 at 3.88, 1 at 3.89 and 1 at 3.98 Å).", "Formation energy: −0.788 eV per atom, from bcc Rb (space group Im-3m), fcc Au (space group Fm-3m) and solid I₂ (space group Cmce).", "Magnetism: no moments survive from a start with parallel spins.", "Band gap (r²SCAN): 0.87 eV, indirect, from the zone-boundary point k = (1, 0, −0.5) to the zone-boundary point k = (0.5, 0.5, 0). The least direct gap is 0.96 eV, at a point near k = (0, 0.5, 0). Spin–orbit coupling, which is left out, may narrow this gap. In our tests on 207 iodides, pooled over methods from PBE and r²SCAN to hybrids and G₀W₀, it took 0.2 eV off the gap in the median, and up to 0.5. Here k is in the reciprocal axes of the conventional cell."]}, "run_times": {"this_calculation": ["VASP, r²SCAN single point (10 atoms, 16 k-points, spin-polarised, light settings): 14 min on 4 vCPUs (AMD EPYC).", "VASP, r²SCAN single point (10 atoms, 4×4×4 k-mesh): 2.6 min on 16 vCPUs (AMD EPYC).", "The learned potential PET-OMat, finite-difference Hessian to precondition DFT's relaxation, 3 runs (10 atoms): 9 to 10 s each on 4 vCPUs (AMD EPYC), summing to 29 s.", "VASP, r²SCAN relaxation, 3 runs (10 atoms): from 6.0 min (24 k-points, 5 steps) to 17 min (48 k-points, 5 steps) on 16 vCPUs, summing to 31 min.", "VASP, r²SCAN single point with band energies (10 atoms, 48 k-points, bands at 155 k-points): 13 min on 16 vCPUs (AMD EPYC).", "Together these used 13 vCPU-hours."]}}